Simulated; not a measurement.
{"formula": "GaPSe2S2", "space_group": "P1", "property": "orbital make-up of the electronic states", "method": {"name": "r²SCAN+rVV10, with Löwdin's projections of the states", "program": "our DFT code", "known_error": "In our tests on 61 crystals, our DFT code and VASP agreed within 0.05 eV on a centre and 1 point on a share nine times in ten, but another choice of orbitals often changes a share by 10 to 60% of itself, and typically moves a centre by 0.1 eV, or by 0.3 for an early metal's d and 0.7 for a metal's p."}, "notes": ["Our DFT code projects the states on free atoms' orbitals, made orthogonal by Löwdin's method, and our own script averages over energy, so counts and shares are approximate.", "A shell's centre is the mean energy of the middle 80% of its filled states, over all its element's atoms, and its marks are the means around their 10% and 90% points. Its count includes its share of the bonds, so a formally empty shell has one too.", "Energies are from the valence-band top, and states are counted down to −17 eV. A shell may have gaps between its marks, so its centre is a mean and needn't be a level. Weight in a distant band can pull a mark far out, and the centre too.", "The shares of the highest filled and the lowest empty state are means over any states that are degenerate with them. Those within 0.3 eV can differ, since a flatter band nearby can outweigh that state.", "The rest of the states lies in shells that aren't named, such as most elements' outer s, or in no orbital, as between the atoms.", "These states are calculated without spin–orbit coupling, which would split Se 4p.", "The remaining notes are on the crystal's structure and ground state.", "The gap in r²SCAN+rVV10 is typically 20 to 30% too narrow, by our tests."], "values": {"filled_shells": {"Ga 4s": {"electrons_per_atom": 1.0, "centre_eV": -7.48, "lower_mark_eV": -13.6, "upper_mark_eV": -3.5}, "Ga 4p": {"electrons_per_atom": 1.7, "centre_eV": null, "lower_mark_eV": null, "upper_mark_eV": -1.6}, "P 3p": {"electrons_per_atom": 2.9, "centre_eV": null, "lower_mark_eV": null, "upper_mark_eV": -3.5}, "Se 4p": {"electrons_per_atom": 4.3, "centre_eV": -2.28, "lower_mark_eV": -6.1, "upper_mark_eV": -0.4}, "S 3p": {"electrons_per_atom": 4.5, "centre_eV": -2.81, "lower_mark_eV": -6.7, "upper_mark_eV": -0.8}}, "shares_within_0.3_eV_of_the_valence_band_top_percent": {"Se 4p": 70, "S 3p": 24, "Ga 4p": 1, "P 3p": 1, "the rest": 3}, "shares_within_0.3_eV_of_the_conduction_band_bottom_percent": {"Se 4p": 31, "S 3p": 22, "Ga 4p": 9, "P 3p": 3, "the rest": 34}, "shares_of_the_highest_filled_state_percent": {"Se 4p": 75, "S 3p": 20, "P 3p": 1, "Ga 4p": 1, "the rest": 3}, "shares_of_the_lowest_empty_state_percent": {"Se 4p": 31, "S 3p": 25, "Ga 4p": 7, "the rest": 36}}, "structure": {"cell": {"a": 5.628, "b": 5.631, "c": 5.941, "alpha": 117, "beta": 117.19, "gamma": 90.33}, "sites": [["Ga", "1a", 0, 0, 0], ["P", "1a", 0.2349, 0.7563, 0.4998], ["Se", "1a", 0.3641, 0.4119, 0.2489], ["Se", "1a", 0.5903, 0.123, 0.7521], ["S", "1a", 0.1395, 0.6455, 0.7394], ["S", "1a", 0.897, 0.8554, 0.2585]], "relaxed_in": "r²SCAN+rVV10", "starting_structure": "a calculated one from the Open Quantum Materials Database"}, "ground_state": {"method": "r²SCAN+rVV10", "program": "our DFT code", "energy_above_hull_meV_per_atom": 2, "magnetic_order": "none"}, "notes_on_the_results": {"notes": ["Part of Ga 4p lies far down, among the s bands, which pull its lower mark down to −14.0 eV, and can pull its centre too, which comes out at −5.90 eV, so neither is given as a value.", "Part of P 3p lies far down, among the s bands, which pull its lower mark down to −13.2 eV, and can pull its centre too, which comes out at −7.09 eV, so neither is given as a value."]}, "run_times": {"this_property": ["Our DFT code, r²SCAN+rVV10 single point with density of states (6 atoms, 150 k-points, 12×12×12 k-mesh for the density of states): 34 s on 16 vCPUs (AMD EPYC)."]}}